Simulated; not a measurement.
{"conductor": "W (bcc)", "space_group": "Im-3m (229)", "shape": "a free-standing wire along [100]", "atoms_in_the_bare_cut's_repeat": "W3", "nominal_diameter_nm_at_r²SCAN's_lattice": 0.44, "series": ["The wires of W (bcc) along [100]"], "about": "The ballistic conductance counts the channels that are open along the current, with the atoms at rest. It's the most that this perfect periodic structure could pass, with ideal contacts, and isn't a resistivity: a real line conducts far less once it's longer than a mean free path, and roughness can scatter its surface's states most.", "method": "Plane-wave PAW DFT in VASP, in r²SCAN, PBEsol and RPBE, at 450 eV, with the datasets W_sv, about 11 Å of vacuum and no dipole correction. The structure is r²SCAN's, and in PBEsol and RPBE it's scaled evenly to that method's own bulk volume, without being relaxed again. The self-consistent run, which gives the work function, has a Gaussian smearing of 0.06 eV, and k-points that span 150 Å or more. In its fixed potential we took the bands and their slopes at 92 k-points in r²SCAN, on a mesh that is 7 times as fine near the Fermi level. Our own script then continued each level linearly across its cell of that mesh, found the chemical potential at 300 K, and averaged the number of open channels over the electrons' energies. The bulk's values are calculated likewise, along the same direction. The nominal diameter and cross-section are those of a cylinder that holds the conductor's atoms at the bulk's mean volume for an atom. The excess energy is at 0 K, over as much of the bulk crystal as its atoms make. 1 fΩ m² is 10⁻¹⁵ Ω m², and one quantum is 77.5 µS.", "structure_found_by": "Of the round cuts of about this diameter through the crystal, we took the one that breaks the fewest bonds for its girth, by a count of bonds and not by DFT. It keeps r²SCAN's bulk lattice along its axis, in the shortest repeat. PBEsol relaxed all its atoms, both as cut and from a shaken start with no symmetry. The shaken one ended no lower, to within 4 meV, so r²SCAN then relaxed the other. Longer repeats and other packings weren't searched, so it needn't be the lowest form, and a real wire might reconstruct or break up. r²SCAN's relaxation has 0.1 eV of smearing, and k-points that span 40 Å or more. With those it also tried a start with parallel moments and one with mixed signs. The cell is 0.088 eV lower with moments, so it was relaxed again with them, and the other methods start from those. Each method's final run also started from larger moments, whose state is taken, with no further relaxation, if it's over 3 meV lower. r²SCAN was also searched again with its final run's settings, from parallel and mixed moments, and the lowest settled state is taken if it's over 3 meV lower, in that method alone and with no further relaxation. Another magnetic order may be lower still.", "tests": "Our sums gave free electrons' exact conductance within 1% in one, two and three dimensions, but they can miscount at a node or a small gap, usually upwards, unless the mesh there is very fine. Several metals' bulk conductances are within about 1% of those that a second code, our DFT code, gave by another method, and CoSi's and CuAl2's within 3%. A finer mesh moved most tested bulks' by at most about 1%. In six wires, of Cu, Ru, Mo, NiAl, CoSi and NbAs, a cutoff of 600 eV, 5 Å more vacuum or denser k-points in the self-consistent run moved r²SCAN's conductance by at most 1.3%, its excess energy by 0.2% and its work function by 0.09 eV (2%). Two other settings matter more. ", "lab_check": "The conductance hasn't been checked against measurements. The work functions missed our check, on 24 clean faces of ten elements, in films of 1.5 nm or more, against Derry, Kern and Worth's recommended values (as arXiv:1902.07811 quotes them). On average r²SCAN's were 0.28 eV (5.9%) off, PBEsol's 0.20 eV (4.2%) and RPBE's 0.41 eV (8.7%), mostly too low, where our mark was 5%. Their changes between faces were 38 to 43% off, against a mark of 35%, though about 89% had the right sign.", "doubts": ["Some of these results are doubtful; see the notes after them."], "results": {"r²SCAN": {"ballistic_conductance_along": {"[100]": {"in_quanta_of_2e2_over_h": 1.35, "per_area_of_the_cross_section_per_fOhm_m2": 0.695, "the_bulk's_per_fOhm_m2": 0.875, "over_the_bulk's": 0.794, "quanta_with_the_chemical_potential_shifted_by_eV": {"-0.2": 2.17, "-0.1": 1.23, "+0.1": 2.03, "+0.2": 2.91}, "percent_in_the_up_spin": 63, "conductivity_over_the_bulk's_if_all_states_had_one_lifetime": 0.492}}, "density_of_states_at_the_chemical_potential_per_eV_and_atom_of_the_conductor": 0.498, "the_bulk's_density_of_states": 0.37, "work_function_eV": 3.96, "excess_energy_eV_per_atom": 3.429, "excess_energy_per_nominal_surface_J_m2": 3.77, "moments_in_the_atoms'_spheres_muB": {"least": -0.02, "most": 0.2, "sum": 0.16}}, "PBEsol": {"lengths_scaled_by": 0.9949, "ballistic_conductance_along": {"[100]": {"in_quanta_of_2e2_over_h": 3.35, "per_area_of_the_cross_section_per_fOhm_m2": 1.74, "the_bulk's_per_fOhm_m2": 0.989, "over_the_bulk's": 1.76, "quanta_with_the_chemical_potential_shifted_by_eV": {"-0.2": 2.4, "-0.1": 2.98, "+0.1": 2.66, "+0.2": 3.31}, "percent_in_the_up_spin": 39, "conductivity_over_the_bulk's_if_all_states_had_one_lifetime": 0.732}}, "density_of_states_at_the_chemical_potential_per_eV_and_atom_of_the_conductor": 1.67, "the_bulk's_density_of_states": 0.442, "work_function_eV": 4.07, "excess_energy_eV_per_atom": 3.515, "excess_energy_per_nominal_surface_J_m2": 3.91, "moments_in_the_atoms'_spheres_muB": {"least": 0.0, "most": 0.12, "sum": 0.24}}, "RPBE": {"lengths_scaled_by": 1.008, "ballistic_conductance_along": {"[100]": {"in_quanta_of_2e2_over_h": 3.02, "per_area_of_the_cross_section_per_fOhm_m2": 1.52, "the_bulk's_per_fOhm_m2": 0.901, "over_the_bulk's": 1.69, "quanta_with_the_chemical_potential_shifted_by_eV": {"-0.2": 2.63, "-0.1": 2.52, "+0.1": 2.9, "+0.2": 3.33}, "percent_in_the_up_spin": 50, "conductivity_over_the_bulk's_if_all_states_had_one_lifetime": 0.75}}, "density_of_states_at_the_chemical_potential_per_eV_and_atom_of_the_conductor": 1.65, "the_bulk's_density_of_states": 0.428, "work_function_eV": 3.86, "excess_energy_eV_per_atom": 3.038, "excess_energy_per_nominal_surface_J_m2": 3.29, "moments_in_the_atoms'_spheres_muB": {"least": 0.06, "most": 0.11, "sum": 0.28}}, "PBEsol+SOC": {"no_result": "It's magnetic in PBEsol, and we added spin–orbit coupling only where there are no moments."}}, "agreement_on_the_conductance_per_area": {"[100]": {"range_across_methods_as_percent_of_their_mean": 79, "it_is": "above the bulk's in some methods, and below it in others"}}, "inside_the_wire": {"about": "In r²SCAN. The shares of the conductance along [100] weigh each state by its projections on the atoms' spheres, which favour d orbitals.", "a_bond_joins_atoms_of_the_ideal_cut_within_A": 3.3, "percent_of_the_bulk's_bonds_lost": 62, "mean_change_in_a_bond's_length_percent": -8.0, "widest_distance_across_between_nuclei_A": 2.4, "percent_of_atoms_that_lost_a_bond": 100, "percent_of_the_conductance_on_those": 100}, "structure_in_r²SCAN": {"repeat_A": [[3.1728, 0.0, 0.0]], "currents'_directions": {"[100]": [1.0, 0.0, 0.0]}, "atoms_A": [["W", 0.0, 2.876, 5.492], ["W", 1.586, 4.767, 5.701], ["W", 1.586, 3.082, 7.384]], "their_moments_muB": [0.2, -0.03, -0.03]}, "notes_on_the_results": {"doubts": ["It has moments in r²SCAN, unlike the bulk in these runs. r²SCAN tends to overestimate a metal's moments, so they may be too large or spurious.", "In r²SCAN the conductance changes by over half within 0.1 eV of the chemical potential, so a small error in the levels would move it much.", "In r²SCAN a start from larger moments didn't settle or gave no result."]}, "run_times": ["r²SCAN relaxation of a bulk crystal, in VASP, 2 runs (1 atoms): 13 to 32 s each on 16 vCPUs (AMD EPYC, Intel Xeon).", "r²SCAN bands of a bulk crystal, in VASP (1 atoms): 272 s on 16 vCPUs (AMD EPYC).", "PBEsol relaxation of a bulk crystal, in VASP, 2 runs (1 atoms): 5 to 12 s each on 16 vCPUs (AMD EPYC).", "PBEsol bands of a bulk crystal, in VASP (1 atoms): 67 s on 16 vCPUs (Intel Xeon).", "RPBE relaxation of a bulk crystal, in VASP, 2 runs (1 atoms): 11 to 16 s each on 16 vCPUs (AMD EPYC, Intel Xeon).", "RPBE bands of a bulk crystal, in VASP (1 atoms): 48 s on 16 vCPUs (Intel Xeon).", "PBEsol bands with spin–orbit coupling of a bulk crystal, in VASP (1 atoms): 193 s on 16 vCPUs (Intel Xeon).", "PBEsol relaxation of a wire, in VASP, 2 runs (3 atoms): 56 to 61 s each on 16 vCPUs (AMD EPYC, Intel Xeon).", "r²SCAN relaxation of a wire, in VASP, 2 runs (3 atoms): 45 to 127 s each on 16 vCPUs (AMD EPYC).", "r²SCAN single point of a wire, in VASP, 5 runs (3 atoms): 75 to 2,881 s each on 16 vCPUs (AMD EPYC, Intel Xeon).", "r²SCAN bands of a wire, in VASP (3 atoms): 575 s on 16 vCPUs (Intel Xeon).", "r²SCAN single point of a bulk crystal, in VASP (1 atoms): 201 s on 16 vCPUs (AMD EPYC).", "PBEsol bands of a wire, in VASP (3 atoms): 184 s on 16 vCPUs (Intel Xeon).", "PBEsol single point of a wire, in VASP (3 atoms): 69 s on 16 vCPUs (Intel Xeon).", "PBEsol single point of a bulk crystal, in VASP (1 atoms): 66 s on 16 vCPUs (AMD EPYC).", "RPBE bands of a wire, in VASP (3 atoms): 302 s on 16 vCPUs (AMD EPYC).", "RPBE single point of a wire, in VASP (3 atoms): 68 s on 16 vCPUs (Intel Xeon).", "RPBE single point of a bulk crystal, in VASP (1 atoms): 50 s on 16 vCPUs (AMD EPYC)."]}